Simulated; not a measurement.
{"fragment": "SiBr3N(CH3)2", "formula": "SiC2H6NBr3", "face": "Mo₅Si₃(110)", "about": "Part of a network of reactions for the thermal atomic layer deposition of Mo5Si3 on itself. The slab was cut from the crystal at rev-vdW-DF2's lattice (a = 9.661, c = 4.905 Å), and is 6.8 Å thick, with its lowest 39% of atoms held and Si outermost. In rev-vdW-DF2 it had the lowest surface energy of 18 endings of 3 low-index faces that aren't polar, each in its smallest cell, at chemical potentials midway between those of the film's equilibria with its two neighbouring solids. In rev-vdW-DF2's tests of this slab with Cl, CO and an adatom, a finer k-mesh than the energies' moved an energy of adsorption by up to 0.01 eV (0.7%), a wider cell (where the site was the same) by 0.010 eV (0.5%), and more held layers by 0.11 eV (5.8%), where the percentages are of those energies' mean size.", "method": "Plane-wave PAW DFT. rev-vdW-DF2 made the structures and vibrations, from starts that learned potentials proposed, and r²SCAN+rVV10, optB88-vdW and RPBE are single points on those structures. optB88-vdW is close kin to rev-vdW-DF2, so their agreement shows little, and RPBE has no dispersion, so it binds large fragments too weakly. A star marks what is adsorbed. Each fragment is alone in its cell on a clean face, where a film that grows is crowded and rough. Energies are electronic, with no zero-point energy unless they say so. The slab is Mo30Si24, with its lowest 21 atoms held, in a cell of 1.01 nm² by 25 Å, with a dipole correction. Its k-mesh is 2×2 shifted for structures and 3×3 for energies, which are extrapolated from a Gaussian smearing of 0.2 eV. Each energy had a search for lower electronic states. rev-vdW-DF2's also tested for a magnet, and the other methods have spin only where it found one. Free molecules and solids were relaxed in rev-vdW-DF2 too, in cells and meshes of their own, and each method has one cutoff for them and the slab. Atoms count as bonded within 1.22 times the sum of their covalent radii plus 0.1 Å, and hollows of different stacking aren't told apart. Wavenumbers are with the slab held still, so by the reduced mass the stretch of a bond to one of its atoms is too low, by up to about half where that atom is much the lighter.", "search": "The learned potential PET-MAD relaxed 112 starts, which were made by bringing the free molecule down onto the face, so a form that lies behind a barrier isn't among them. It then tried 96 changes to the lowest. Another learned potential relaxed 144 more starts. DFT relaxed 5 of the proposed structures.", "known_errors": ["Against 9 binding energies of H, O and small molecules on Ru, Rh and Ir, derived from measurements, the mean absolute error was 0.33 eV (29% of the mean size) in rev-vdW-DF2, 0.49 (43%) in r²SCAN+rVV10, 0.33 (29%) in optB88-vdW and 0.29 (25%) in RPBE. In rev-vdW-DF2, all of them were too strong. RPBE's error is mostly that of NH₃ and two alkanes, which it binds too weakly or not at all. In rev-vdW-DF2, 7 differences between them of over 0.2 eV (0.61 on average) were 25% off, and 100% had the right sign. So rev-vdW-DF2 missed our pass mark (0.2 eV and 25%, with differences under 50% off and 85% right in sign). Trends between faces are barely tested. No measured case had a halogen, a precursor or a large ligand, or was on Mo or a compound.", "A random 75 early fragments were searched again, about three times as hard and from another seed. In rev-vdW-DF2 that found a state over 0.1 eV lower (3% of a mean formation energy) in 6 of them, by at most 0.8 eV. The larger ones among them had had about 50 to 65 starts on PET-MAD, where later ones have 112."], "adsorption_energy_eV": {"reaction": "SiBr3N(CH3)2(g) → SiBr3N(CH3)2*", "rev-vdW-DF2": -0.67, "r²SCAN+rVV10": -0.71, "optB88-vdW": -0.82, "RPBE": 0.36, "range": "1.18 eV, 184% of their mean size (0.15 eV without RPBE)", "signs": "differ, but only by RPBE's"}, "formation_energy_eV": {"reaction": "2 CH4(g) + NH3(g) + SiH4(g) + 3 HBr(g) → SiBr3N(CH3)2* + 6 H2(g)", "rev-vdW-DF2": -1.62, "r²SCAN+rVV10": -1.56, "optB88-vdW": -1.89, "RPBE": 0.29, "range": "2.18 eV, 163% of their mean size (0.33 eV without RPBE)", "signs": "differ, but only by RPBE's"}, "desorption": {"about": "Whole, by detailed balance with an ideal gas, assuming that every collision sticks with no barrier, on 15 sites a nm². It may react sooner. The adsorbate's atoms vibrate harmonically on a rigid slab, with imaginary modes and those under 50 cm⁻¹ raised to that, which understates the entropy of what is loosely bound.", "°C": [200, 300, 400], "rev-vdW-DF2_zero_point_change_on_adsorbing_eV": 0.02, "free_energy_of_adsorption_at_10_Pa_eV": {"rev-vdW-DF2": [0.76, 1.04, 1.32], "r²SCAN+rVV10": [0.72, 1.0, 1.28], "optB88-vdW": [0.6, 0.89, 1.17]}, "log10_rate_constant_per_s": {"rev-vdW-DF2": [11.7, 12.8, 13.5], "r²SCAN+rVV10": [11.3, 12.4, 13.2], "optB88-vdW": [10.1, 11.4, 12.3], "range": [1.6, 1.4, 1.2]}, "unbound_at_this_structure_or_too_weakly_bound_for_a_rate_in": ["RPBE"]}, "in_rev-vdW-DF2": {"bonded": "no bond to the slab", "bonds_to_the_slab_Å": "none, and the nearest contact is 3.24 Å", "own_bonds_Å": {"C1–N5": 1.47, "N5–C6": 1.47, "N5–Si10": 1.72, "Si10–Br11": 2.22, "Si10–Br12": 2.23, "Si10–Br13": 2.24}, "bader_charge_e": -0.03, "bader_charges_e": {"C1": 0.32, "N5": -1.45, "C6": 0.32, "Si10": 2.65, "Br11": -0.66, "Br12": -0.66, "Br13": -0.65}, "work_function_eV": {"clean": 4.92, "with_it": 4.61}, "largest_move_of_a_slab_atom_Å": 0.02, "wavenumbers_cm-1": "6 12 18 28 32 39 91 96 108 125 137 147 210 220 255 280 313 394 462 484 674 956 1045 1078 1125 1130 1253 1393 1418 1423 1436 1441 1461 2898 2900 2949 2956 3024 3026", "poses_and_their_eV_above_it_on_the_structures_mesh": [["Br to 1 Mo", -0.01], ["no bond to the slab", 0.0]], "structure_Å": "C1 0.00 0.00 3.51; H2 -0.57 -0.67 2.84; H3 -0.22 -0.28 4.56; H4 1.07 -0.16 3.32; N5 -0.38 1.39 3.24; C6 -1.82 1.61 3.44; H7 -2.12 1.40 4.48; H8 -2.38 0.94 2.77; H9 -2.09 2.65 3.19; Si10 0.73 2.64 3.61; Br11 2.73 2.16 2.76; Br12 0.04 4.56 2.72; Br13 0.96 2.95 5.81"}, "run_times": ["a search for a fragment's poses with the learned potential PET-MAD (67 atoms): 1,002 s on 16 vCPUs (AMD EPYC).", "relaxations with a learned potential, and not DFT (67 atoms): 26 s on one shared H100.", "rev-vdW-DF2 relaxation of a slab, 6 runs (54 to 67 atoms): 20 to 815 s each on 16 vCPUs (AMD EPYC, Intel Xeon).", "rev-vdW-DF2 single point on a slab, with a search for lower electronic states, 4 runs (54 to 67 atoms): 17 to 370 s each on 16 vCPUs (AMD EPYC, Intel Xeon).", "r²SCAN+rVV10 single point on a slab, with a search for lower electronic states, 2 runs (54 to 67 atoms): 51 to 129 s each on 16 vCPUs (AMD EPYC, Intel Xeon).", "optB88-vdW single point on a slab, with a search for lower electronic states, 2 runs (54 to 67 atoms): 41 to 95 s each on 16 vCPUs (Intel Xeon).", "RPBE single point on a slab, with a search for lower electronic states, 2 runs (54 to 67 atoms): 41 to 66 s each on 16 vCPUs (AMD EPYC, Intel Xeon).", "rev-vdW-DF2 force constants of an adsorbate by finite differences in the DFT code, 3 runs (67 atoms): 351 to 413 s each on 16 vCPUs (AMD EPYC, Intel Xeon)."]}